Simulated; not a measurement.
{"formula": "InSe", "space_group": "C2/m", "property": "point defect", "of": {"defect": "Br on Se's site"}, "method": {"name": "r²SCAN+rVV10 supercell at one k-point, searched from several starting structures in PBEsol, corrected for its size, and set against HSE06's band edges", "program": "VASP 6.6.1, with our DFT code for the band edges and the permittivity, and pydefect 0.10.1 for the correction", "known_error": "Twenty donors' levels were 0.15 eV from measured ones on average, but the seven deeper than 0.1 eV were 0.4 off and the worst 1.4; formation energies were 0.5 eV off for Schottky and Frenkel pairs, nearly all in halides, and a like calculation of neutral oxygen vacancies was 0.8 eV off."}, "notes": ["Charges from +1 to −1 were calculated, in a supercell of 48 atoms whose images lie 11.1 Å apart. There, at one mean-value k-point, away from Γ, VASP relaxed nine defect structures with PBEsol, and then, with r²SCAN+rVV10, the best at each charge that the defect held. A relaxation stops, often at its first step in the second functional, once it is predicted to gain under 4 meV more in the first or 8 meV in the second, and that gain is counted. One that runs out of steps may have up to 50 meV left. The size correction (after Kumagai and Oba) uses a static permittivity of 11 to 20 by axis.", "Only the nearest neighbours are listed, so longer bonds may be left out.", "The remaining notes are on the crystal's structure and ground state.", "The gap in r²SCAN+rVV10 is typically 20 to 30% too narrow, by our tests."], "caution": "Some of these results are doubtful; see the notes after them.", "values": {"host_band_gap_eV": 1.58, "stable_charges": [1, 0], "transition_levels": [{"charges": "+1/0", "above_valence_band_eV": 1.56, "below_conduction_band_eV": 0.02, "kind": "shallow donor"}], "formation_energy_with_fermi_level_at_valence_band_top_eV": {"+1": -0.49, "0": 1.07}, "formation_energy_with_fermi_level_in_mid_gap_eV": 0.29, "growth_for_these_energies": {"favours_the_defect": "most", "chemical_potentials_from_elements_at_0_K_eV": {"Br": -1.46, "Se": -1.26}, "in_equilibrium_with": ["solid InBr from the Materials Project"]}}, "structure": {"cell": {"a": 11.752, "b": 4.106, "c": 4.711, "beta": 110.35}, "sites": [["In", "4i", 0.1131, 0, 0.4644], ["Se", "4i", 0.3424, 0, 0.8506]], "relaxed_in": "r²SCAN+rVV10", "starting_structure": "a calculated one from the Materials Project"}, "ground_state": {"method": "r²SCAN+rVV10", "program": "our DFT code", "energy_above_hull_meV_per_atom": 14, "magnetic_order": "none"}, "notes_on_the_results": {"notes": ["Aligned by the mean electrostatic potential, HSE06's valence-band top lies 0.17 eV below r²SCAN+rVV10's, and its conduction-band bottom 0.15 eV above r²SCAN+rVV10's, whose gap is 1.26 eV with the supercell's settings. Unless it is said below, a deep level stays put while those edges move, so its depth changes by that edge's shift.", "The level (+1/0) is shallow: no deeper state of its electron was found by a search that began in PBEsol, and a hydrogen-like model with a calculated band mass of 0.26 free-electron masses binds it by roughly 0.015 eV.", "At a charge of +1, it has 3 In at 2.80 to 2.91 Å, where Se had 3 In at 2.68 Å.", "At a charge of −1 the extra electrons spread widely from each of the search's usual starting structures that settled in PBEsol, whose conduction band lies too low. So four distorted starting structures were relaxed again at a k-point where that band lies 0.51 eV higher. None gave a settled structure with those electrons localised in the gap. A DX centre isn't ruled out.", "These further numbers aren't settled. A state at a charge of −1 isn't counted, since a carrier is too loosely held for this method to be trusted on its energy. If it is counted, then by r²SCAN+rVV10's own states, at +1 and −1, (+1/−1) lies 0.09 eV below the conduction-band bottom. A carrier in a wide orbital is counted from its band edge there, and moves with it from r²SCAN to HSE06. The energy of so spread an electron depends on the cell. At its one k-point, the perfect crystal's lowest empty level lies 0.11 eV above the conduction-band bottom.", "Br₂ is taken as no richer than at 1000 K and 1 bar, and all else is at 0 K. With the Fermi level less than 0.49 eV above the valence-band top its energy is below zero, so it would form until it had pushed the Fermi level back.", "The remaining notes are on the crystal's structure and ground state.", "The crystal lies 14 meV per atom above another structure of this formula, one from the Materials Project in space group R3m."]}, "run_times": {"this_property": ["Our DFT code, r²SCAN single point, 2 runs (4 atoms): 6 s (100 k-points) and 10 s (360 k-points) on 4 vCPUs (AMD EPYC).", "Our DFT code, r²SCAN single point with band energies, 5 runs (4 atoms): from 6 s (100 k-points, bands at 11 k-points) to 10 s (100 k-points, bands at 156 k-points) on 4 vCPUs (AMD EPYC), summing to 38 s.", "Our DFT code, HSE06 single point with band energies (4 atoms, 147 k-points, bands at 8 k-points): 80 s on 16 vCPUs (AMD EPYC).", "Our DFT code, r²SCAN DFPT Γ-point phonons, permittivity and Born charges with their ground state (4 atoms, 147 k-points, 784-point k-mesh for the density and further k-points of its own for the field's response): 34 s on 16 vCPUs (AMD EPYC).", "pydefect, finite-size charge corrections, 8 runs: 2 s each on 4 vCPUs (AMD EPYC), summing to 16 s.", "Its runs, timed or not, include those on the perfect crystal, and any on an element, but not those behind its hull of competing phases."]}}